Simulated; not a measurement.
{"material": "amorphous Al₀.₆Dy₀.₄O₁.₅ on 4H-SiC", "family": "amorphous insulators on GaN and silicon carbide", "design": {"channel": "4H-SiC", "host": "Al", "guest": "Dy", "share": 0.4, "nitrogen": 0}, "what": "one cell of amorphous Al₀.₆Dy₀.₄O₁.₅", "formula": "Al26Dy18O66", "method": "Quenched from the melt with the learned potential PET-MAD, which also gave the vibrations, and relaxed with its cell in r²SCAN (our DFT code). The gap with vibrations is from one snapshot, so its difference from the gap at rest is noisy. A gap is at Γ. It passes over one filled level for every 20 anions, and up to as many empty ones that are spread over fewer than ten atoms. The optical permittivity is from r²SCAN in VASP.", "check_against_measurements": {"summary": "Barriers for holes were compared with 18 photoemission values from three groups, mostly of simple oxides on GaN. A change of insulator within one group's values was 0.63 eV off, against 1.03 eV for predicting no change, but among the metal oxides alone it was hardly better than predicting no change. Barriers for electrons failed the same check (1.6 eV off, no better than no change), and oxynitrides, the interface's own dipole and the other properties are unchecked.", "properties": {"barrier for holes": {"bar": "missed, with an error in a change of 0.63 eV, where 0.5 was allowed and predicting no change gives 1.03", "least_change_taken_as_resolved": "0.65 eV"}}, "failed": {"barrier for electrons": "an error in a change of 1.63 eV, against a bar of 0.50 and 1.60 for predicting no change"}}, "known_limit": "Against 12 measured cases on GaN and SiC, ten of this method's conduction edges were within about 0.8 eV, as often high as low. MgO's was about 3 eV too low, and that of an oxide of Al and Ti 1.5 eV too high. So a change in the barrier for electrons between insulators was no better than predicting none. Where our DFT code holds a lanthanide's 4f shell in the core, it uses pslibrary's PAW files with an added f projector. That projector was set by agreement with VASP, so a repeat in VASP isn't wholly independent.", "caveats": ["The learned potential treated Dy as Y. DFT has Dy with its 4f shell in the core, so the edges leave out any 4f levels.", "By our own rule, a cell is partly crystallised if its cations' strongest Bragg peak is over half a perfect crystal's. Glassy ones have 0.15 to 0.4 of it, and some lie between.", "The hybrid's gaps of these glasses can miss those of real films by about 2 eV either way. Silica's is 9.9 eV against a measured 8.9 (Afanas'ev and Stesmans, 2000), and MgO's barriers on GaN are 2.3 eV for holes and 0.1 for electrons, against a measured 1.2 and 2.8 (Supardan and colleagues, 2019)."], "quench_ps": 14.1, "partly_crystallised": false, "density_g_cm3": 5.276, "optical_permittivity_zz": 3.036, "gap_ev": {"r2scan": 4.378, "hse06": 5.436, "dielectric_dependent_pbe0": 6.939, "dielectric_dependent_pbe0_with_vibrations": 6.642}, "cations": {"Al": {"anions_around": 4.192, "median_bond_angstrom": 1.774}, "Dy": {"anions_around": 6.556, "median_bond_angstrom": 2.302}}, "largest_force_left_ev_angstrom": 0.047, "structure_from_learned_potential": {"lattice_angstrom": [[11.365, 0.0, 0.0], [0.0, 11.365, 0.0], [0.0, 0.0, 11.365]], "sites_fractional": [["O", 0.4684, 0.8108, 0.293], ["Al", 0.0623, 0.6573, 0.3072], ["O", 0.0556, 0.9828, 0.277], ["O", 0.5276, 0.6993, 0.1001], ["Al", 0.9539, 0.2004, 0.1361], ["O", 0.5189, 0.5571, 0.3263], ["Al", 0.7308, 0.8349, 0.5261], ["O", 0.7665, 0.4275, 0.0013], ["O", 0.5228, 0.4296, 0.0147], ["Al", 0.1282, 0.9542, 0.8929], ["O", 0.339, 0.5541, 0.0347], ["Dy", 0.4654, 0.8568, 0.5221], ["O", 0.647, 0.288, 0.8542], ["Dy", 0.8595, 0.5396, 0.5129], ["O", 0.1272, 0.2998, 0.3324], ["O", 0.0273, 0.3317, 0.8098], ["O", 0.9049, 0.5868, 0.8253], ["Dy", 0.4927, 0.6181, 0.9202], ["Al", 0.5027, 0.1351, 0.3885], ["O", 0.1514, 0.7755, 0.2521], ["O", 0.6497, 0.1959, 0.3795], ["Al", 0.0369, 0.4198, 0.2872], ["Al", 0.8778, 0.0293, 0.9121], ["O", 0.456, 0.599, 0.5824], ["Dy", 0.7065, 0.0845, 0.1867], ["O", 0.5817, 0.8118, 0.8926], ["O", 0.6221, 0.2313, 0.111], ["O", 0.5219, 0.0639, 0.5235], ["Al", 0.4319, 0.9394, 0.2147], ["Al", 0.9993, 0.4775, 0.7535], ["O", 0.3624, 0.3125, 0.1566], ["O", 0.7236, 0.6733, 0.2356], ["Dy", 0.2787, 0.7344, 0.0862], ["O", 0.2561, 0.4525, 0.5739], ["O", 0.6601, 0.5753, 0.8155], ["Dy", 0.7367, 0.7778, 0.7824], ["O", 0.8686, 0.1686, 0.2727], ["Dy", 0.2456, 0.7146, 0.7381], ["O", 0.7638, 0.9774, 0.4701], ["Al", 0.6995, 0.1162, 0.5115], ["O", 0.0371, 0.9246, 0.5291], ["Al", 0.8, 0.2879, 0.362], ["Al", 0.643, 0.3329, 0.9989], ["O", 0.7101, 0.3847, 0.2748], ["O", 0.8392, 0.4068, 0.6867], ["O", 0.6961, 0.8909, 0.1165], ["O", 0.8594, 0.1046, 0.0493], ["Dy", 0.4173, 0.9412, 0.8543], ["Al", 0.384, 0.4779, 0.6541], ["O", 0.8361, 0.2043, 0.5012], ["O", 0.8496, 0.7576, 0.6014], ["O", 0.1905, 0.0897, 0.4159], ["O", 0.6267, 0.737, 0.4515], ["Al", 0.5669, 0.6914, 0.2569], ["Dy", 0.9152, 0.2275, 0.6917], ["O", 0.2871, 0.9842, 0.2246], ["O", 0.021, 0.4913, 0.5982], ["O", 0.1346, 0.6987, 0.5756], ["O", 0.5119, 0.0954, 0.7811], ["O", 0.1074, 0.8342, 0.7987], ["O", 0.2505, 0.0434, 0.8647], ["O", 0.5241, 0.0468, 0.2674], ["Dy", 0.2232, 0.267, 0.5063], ["Al", 0.1996, 0.9444, 0.3475], ["O", 0.4003, 0.2468, 0.3786], ["O", 0.2573, 0.3716, 0.9367], ["Al", 0.5731, 0.8368, 0.0429], ["Al", 0.2227, 0.5258, 0.9175], ["Al", 0.5649, 0.5915, 0.4734], ["O", 0.1023, 0.1755, 0.0884], ["O", 0.13, 0.558, 0.797], ["O", 0.797, 0.6639, 0.0098], ["O", 0.2883, 0.8908, 0.4615], ["O", 0.3204, 0.152, 0.6266], ["O", 0.1277, 0.882, 0.031], ["Al", 0.1446, 0.5493, 0.5289], ["Dy", 0.5235, 0.363, 0.2604], ["Al", 0.6539, 0.1525, 0.7873], ["Dy", 0.6503, 0.4087, 0.6929], ["O", 0.9586, 0.6968, 0.4147], ["O", 0.0682, 0.1698, 0.593], ["O", 0.9341, 0.8019, 0.1332], ["Dy", 0.9816, 0.0817, 0.4302], ["O", 0.3438, 0.7612, 0.9074], ["O", 0.453, 0.93, 0.0607], ["O", 0.6735, 0.4964, 0.5229], ["O", 0.1336, 0.5353, 0.3758], ["O", 0.4645, 0.3431, 0.6558], ["Al", 0.3718, 0.4023, 0.0369], ["Al", 0.4712, 0.177, 0.6477], ["Al", 0.0002, 0.7776, 0.5412], ["Dy", 0.1485, 0.2166, 0.9048], ["O", 0.794, 0.0973, 0.8003], ["O", 0.9579, 0.3518, 0.1597], ["O", 0.6348, 0.8598, 0.6462], ["O", 0.3583, 0.5453, 0.7947], ["O", 0.8594, 0.877, 0.8912], ["O", 0.6503, 0.202, 0.6378], ["Al", 0.7821, 0.5467, 0.9084], ["Al", 0.7886, 0.7654, 0.1303], ["O", 0.9047, 0.4102, 0.3805], ["O", 0.3541, 0.8737, 0.6831], ["Al", 0.0582, 0.8772, 0.1693], ["Dy", 0.9938, 0.727, 0.9402], ["Dy", 0.8213, 0.4988, 0.1748], ["Dy", 0.2057, 0.997, 0.6093], ["O", 0.1412, 0.6319, 0.0087], ["Dy", 0.2381, 0.1831, 0.2293], ["O", 0.997, 0.5608, 0.2098], ["O", 0.021, 0.0654, 0.8648]]}, "structure_after_r2scan": {"lattice_angstrom": [[11.498, 0.041, -0.004], [0.041, 10.932, 0.006], [-0.004, 0.006, 11.725]], "sites_fractional": [["O", 0.4443, 0.7807, 0.2413], ["Al", 0.0586, 0.6642, 0.318], ["O", 0.069, 0.0046, 0.2708], ["O", 0.5547, 0.6868, 0.073], ["Al", 0.954, 0.1967, 0.1403], ["O", 0.5294, 0.547, 0.3117], ["Al", 0.7268, 0.8327, 0.5282], ["O", 0.7569, 0.4233, 0.0072], ["O", 0.5102, 0.4224, 0.9877], ["Al", 0.1281, 0.9532, 0.9006], ["O", 0.3367, 0.5619, 0.0341], ["Dy", 0.4626, 0.8291, 0.5416], ["O", 0.65, 0.2863, 0.8491], ["Dy", 0.8628, 0.5352, 0.5222], ["O", 0.12, 0.2919, 0.3366], ["O", 0.0203, 0.3291, 0.8097], ["O", 0.9045, 0.5831, 0.8354], ["Dy", 0.4865, 0.6164, 0.9072], ["Al", 0.5036, 0.1181, 0.3896], ["O", 0.1474, 0.7875, 0.2645], ["O", 0.6458, 0.1928, 0.379], ["Al", 0.0314, 0.4205, 0.2951], ["Al", 0.8749, 0.0307, 0.9156], ["O", 0.4552, 0.6122, 0.5444], ["Dy", 0.7078, 0.085, 0.1856], ["O", 0.5786, 0.8208, 0.8809], ["O", 0.6122, 0.2295, 0.107], ["O", 0.5247, 0.0607, 0.5258], ["Al", 0.4376, 0.9348, 0.2024], ["Al", 0.0061, 0.4828, 0.7655], ["O", 0.3644, 0.315, 0.1609], ["O", 0.7201, 0.6771, 0.2316], ["Dy", 0.2822, 0.7506, 0.0924], ["O", 0.2569, 0.4612, 0.5723], ["O", 0.6665, 0.5788, 0.8203], ["Dy", 0.7377, 0.778, 0.7808], ["O", 0.8677, 0.164, 0.2719], ["Dy", 0.2401, 0.7079, 0.7516], ["O", 0.7639, 0.9752, 0.4755], ["Al", 0.7013, 0.117, 0.5099], ["O", 0.0324, 0.9359, 0.5331], ["Al", 0.8001, 0.2858, 0.3616], ["Al", 0.6348, 0.3282, 0.9912], ["O", 0.7138, 0.3783, 0.2703], ["O", 0.8358, 0.405, 0.6754], ["O", 0.6942, 0.8966, 0.1056], ["O", 0.8572, 0.1081, 0.0502], ["Dy", 0.4124, 0.9474, 0.8518], ["Al", 0.3943, 0.4895, 0.6271], ["O", 0.8363, 0.2055, 0.4966], ["O", 0.8467, 0.7551, 0.6059], ["O", 0.2003, 0.082, 0.4184], ["O", 0.6259, 0.7463, 0.4447], ["Al", 0.5638, 0.6769, 0.2256], ["Dy", 0.9169, 0.2245, 0.6843], ["O", 0.2952, 0.9818, 0.2223], ["O", 0.0264, 0.5026, 0.6166], ["O", 0.1326, 0.7114, 0.5882], ["O", 0.5136, 0.0957, 0.7709], ["O", 0.1013, 0.8268, 0.8165], ["O", 0.2473, 0.0477, 0.8753], ["O", 0.5341, 0.0268, 0.2725], ["Dy", 0.2309, 0.2684, 0.5028], ["Al", 0.2105, 0.9347, 0.3424], ["O", 0.4005, 0.2336, 0.3733], ["O", 0.2427, 0.3741, 0.9612], ["Al", 0.5776, 0.8386, 0.0278], ["Al", 0.1969, 0.5286, 0.964], ["Al", 0.575, 0.5934, 0.4517], ["O", 0.0998, 0.1754, 0.0902], ["O", 0.13, 0.5595, 0.8325], ["O", 0.8112, 0.6577, 0.0218], ["O", 0.2988, 0.8785, 0.4559], ["O", 0.323, 0.1492, 0.6227], ["O", 0.1276, 0.8868, 0.0393], ["Al", 0.142, 0.5584, 0.5348], ["Dy", 0.5276, 0.3454, 0.2626], ["Al", 0.6567, 0.148, 0.7788], ["Dy", 0.6512, 0.4124, 0.6918], ["O", 0.9602, 0.7023, 0.4264], ["O", 0.074, 0.1836, 0.5847], ["O", 0.9296, 0.8187, 0.1417], ["Dy", 0.9945, 0.0963, 0.4253], ["O", 0.3358, 0.7647, 0.9118], ["O", 0.4561, 0.9334, 0.0522], ["O", 0.6757, 0.5019, 0.5225], ["O", 0.1276, 0.5368, 0.3874], ["O", 0.4711, 0.3464, 0.6312], ["Al", 0.3705, 0.4022, 0.0402], ["Al", 0.4734, 0.1743, 0.6381], ["Al", 0.9944, 0.785, 0.5496], ["Dy", 0.1396, 0.2178, 0.9118], ["O", 0.7958, 0.0915, 0.7987], ["O", 0.9598, 0.3534, 0.1662], ["O", 0.6319, 0.85, 0.6464], ["O", 0.3851, 0.5622, 0.7594], ["O", 0.855, 0.8725, 0.8999], ["O", 0.6582, 0.2016, 0.6358], ["Al", 0.7817, 0.5455, 0.9169], ["Al", 0.7887, 0.7703, 0.1305], ["O", 0.9039, 0.4082, 0.3862], ["O", 0.3474, 0.8684, 0.6883], ["Al", 0.0568, 0.8889, 0.1726], ["Dy", 0.9916, 0.7274, 0.9518], ["Dy", 0.821, 0.4986, 0.1741], ["Dy", 0.2111, 0.9896, 0.5946], ["O", 0.1298, 0.6374, 0.049], ["Dy", 0.2338, 0.1818, 0.229], ["O", 0.9902, 0.5669, 0.226], ["O", 0.0178, 0.0635, 0.8732]]}, "run_times": ["r²SCAN and HSE06 on the channel's crystal in our DFT code (8 atoms): 8 s on 16 vCPUs (Intel Xeon).", "melt, quench and vibrations of the glass with PET-MAD, 6 runs (110 atoms): 1,160 to 1,350 s each on 4 vCPUs (Intel Xeon).", "r²SCAN relaxation of the glass in our DFT code, 6 runs (110 atoms): 170 to 516 s each on 16 vCPUs (Intel Xeon).", "levels of the glass in our DFT code, once with HSE06 and twice with dielectric-dependent PBE0, 6 runs (110 atoms): 285 to 752 s each on 16 vCPUs (Intel Xeon).", "melt and quench of the insulator on the channel with PET-MAD, 10 runs (280 atoms): 725 to 2,323 s each on 16 vCPUs (AMD EPYC, Intel Xeon).", "r²SCAN relaxation of the stack in our DFT code, 10 runs (376 atoms): 175 to 543 s each on 16 vCPUs (Intel Xeon)."]}